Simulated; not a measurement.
{"series": "Responses to fields and strains: HfO2 with 2n Gd on cation sites and n anion vacancies, in a cell of 32 formula units, as a (111) film at +2% strain", "what_changes": "the number n", "about": "These values are gathered from the members' own records, and the series may have further members that aren't given here. A pair of members is compared in the methods that have both. The methods disagree on it if two put it in opposite orders, each by more than any stated margin, and it's otherwise too close to tell if one is within that margin. Signs are counted likewise. A percentage is null where the mean size is within the margin. Agreement between methods doesn't show that they're right.", "quantities": [{"quantity": "the polar phase's static permittivity normal to the film", "methods_and_checks": ["DFT, for one domain at 0 K, from structures that the learned potential PET-MAD proposed. Each functional has its own relaxations. Against measurements, the static permittivity of stress-free cells in r²SCAN+rVV10 had errors of −31 to +145% (8 values) in HfO2 and its alloys and −11 to +27% (6 values) in ZrO2 and its alloys."], "members": [{"member": "n = 0 (Hf32O64)", "r²SCAN+rVV10": 21.5, "r²SCAN": 22.3, "PBEsol": 22.9, "LDA": 21.6}, {"member": "n = 1 (Hf30Gd2O63)", "r²SCAN+rVV10": 22.6, "r²SCAN": 23.6, "PBEsol": 24.2, "LDA": 23.0}, {"member": "n = 2 (Hf28Gd4O62)", "note": "In r²SCAN and LDA the polar cell lies 25% of the way from the pure phase to the monoclinic phase or the tetragonal phase, so its piezoelectric constants can be far from an undistorted one's.", "r²SCAN+rVV10": 26.8, "r²SCAN": 27.3, "PBEsol": 28.9, "LDA": 27.1}], "agreement": {"margin": 0.3, "all methods": {"on_each_member's_sign": {"agree": 3, "disagree": 0}, "on_each_pair's_order": {"agree": 3, "disagree": 0}}, "r²SCAN against r²SCAN+rVV10": {"on_each_member's_sign": {"agree": 3, "disagree": 0}, "on_each_pair's_order": {"agree": 3, "disagree": 0}, "mean_difference": 0.767, "mean_absolute_difference_as_percent_of_the_mean_size": 3.2, "mean_absolute_difference_in_changes_between_members_as_percent_of_their_mean_size": 9.4}, "PBEsol against r²SCAN+rVV10": {"on_each_member's_sign": {"agree": 3, "disagree": 0}, "on_each_pair's_order": {"agree": 3, "disagree": 0}, "mean_difference": 1.7, "mean_absolute_difference_as_percent_of_the_mean_size": 7.2, "mean_absolute_difference_in_changes_between_members_as_percent_of_their_mean_size": 13.2}, "LDA against r²SCAN+rVV10": {"on_each_member's_sign": {"agree": 3, "disagree": 0}, "on_each_pair's_order": {"agree": 3, "disagree": 0}, "mean_difference": 0.267, "mean_absolute_difference_as_percent_of_the_mean_size": 1.1, "mean_absolute_difference_in_changes_between_members_as_percent_of_their_mean_size": 5.7}}}, {"quantity": "the polar phase's e33, in C/m²", "methods_and_checks": ["DFT, for one domain at 0 K, from structures that the learned potential PET-MAD proposed. Each functional has its own relaxations. Signs are for an axis along the polarisation, as counted from the fluorite structure. This quantity wasn't checked against measurements in HfO2 or ZrO2."], "members": [{"member": "n = 0 (Hf32O64)", "r²SCAN+rVV10": -1.41, "r²SCAN": -1.45, "PBEsol": -1.36, "LDA": -1.36}, {"member": "n = 1 (Hf30Gd2O63)", "r²SCAN+rVV10": -1.51, "r²SCAN": -1.64, "PBEsol": -1.43, "LDA": -1.35}, {"member": "n = 2 (Hf28Gd4O62)", "note": "In r²SCAN and LDA the polar cell lies 25% of the way from the pure phase to the monoclinic phase or the tetragonal phase, so its piezoelectric constants can be far from an undistorted one's.", "r²SCAN": -0.06, "PBEsol": -0.86, "LDA": -0.49}]}, {"quantity": "the polar phase's d33 with its plane clamped, in pm/V", "methods_and_checks": ["DFT, for one domain at 0 K, from structures that the learned potential PET-MAD proposed. Each functional has its own relaxations. Signs are for an axis along the polarisation, as counted from the fluorite structure. This quantity wasn't checked against measurements in HfO2 or ZrO2."], "members": [{"member": "n = 0 (Hf32O64)", "r²SCAN+rVV10": -1.06, "r²SCAN": -1.33, "PBEsol": -0.92, "LDA": -0.6}, {"member": "n = 1 (Hf30Gd2O63)", "r²SCAN+rVV10": -0.53, "r²SCAN": -0.74, "PBEsol": -0.05, "LDA": 0.4}, {"member": "n = 2 (Hf28Gd4O62)", "note": "In r²SCAN and LDA the polar cell lies 25% of the way from the pure phase to the monoclinic phase or the tetragonal phase, so its piezoelectric constants can be far from an undistorted one's.", "r²SCAN": 10.18, "PBEsol": 9.38, "LDA": 5.26}]}, {"quantity": "the monoclinic phase's static permittivity normal to the film, with its long axis (when stress-free) at about 55° to the film's normal, its twofold axis at about 55° to the film's normal and the normal within its obtuse angle", "methods_and_checks": ["DFT, for one domain at 0 K, from structures that the learned potential PET-MAD proposed. Each functional has its own relaxations. Against measurements, the static permittivity of stress-free cells in r²SCAN+rVV10 had errors of −31 to +145% (8 values) in HfO2 and its alloys and −11 to +27% (6 values) in ZrO2 and its alloys."], "members": [{"member": "n = 0 (Hf32O64)", "r²SCAN+rVV10": 19.2, "r²SCAN": 19.6, "PBEsol": 20.1, "LDA": 19.2}, {"member": "n = 1 (Hf30Gd2O63)", "r²SCAN+rVV10": 18.8, "r²SCAN": 19.1, "PBEsol": 19.6, "LDA": 18.8}, {"member": "n = 2 (Hf28Gd4O62)", "r²SCAN+rVV10": 18.7, "r²SCAN": 19.1, "PBEsol": 19.5, "LDA": 18.6}], "agreement": {"margin": 0.2, "all methods": {"on_each_member's_sign": {"agree": 3, "disagree": 0}, "on_each_pair's_order": {"agree": 2, "disagree": 0, "too_close_to_tell": 1}}, "r²SCAN against r²SCAN+rVV10": {"on_each_member's_sign": {"agree": 3, "disagree": 0}, "on_each_pair's_order": {"agree": 2, "disagree": 0, "too_close_to_tell": 1}, "mean_difference": 0.367, "mean_absolute_difference_as_percent_of_the_mean_size": 1.9, "mean_absolute_difference_in_changes_between_members_as_percent_of_their_mean_size": 20.0}, "PBEsol against r²SCAN+rVV10": {"on_each_member's_sign": {"agree": 3, "disagree": 0}, "on_each_pair's_order": {"agree": 2, "disagree": 0, "too_close_to_tell": 1}, "mean_difference": 0.833, "mean_absolute_difference_as_percent_of_the_mean_size": 4.4, "mean_absolute_difference_in_changes_between_members_as_percent_of_their_mean_size": 20.0}, "LDA against r²SCAN+rVV10": {"on_each_member's_sign": {"agree": 3, "disagree": 0}, "on_each_pair's_order": {"agree": 2, "disagree": 0, "too_close_to_tell": 1}, "mean_difference": -0.0333, "mean_absolute_difference_as_percent_of_the_mean_size": 0.2, "mean_absolute_difference_in_changes_between_members_as_percent_of_their_mean_size": 20.0}}}, {"quantity": "the tetragonal phase's static permittivity normal to the film, with its fourfold axis at about 55° to the film's normal", "methods_and_checks": ["DFT, for one domain at 0 K, from structures that the learned potential PET-MAD proposed. Each functional has its own relaxations. Against measurements, the static permittivity of stress-free cells in r²SCAN+rVV10 had errors of −31 to +145% (8 values) in HfO2 and its alloys and −11 to +27% (6 values) in ZrO2 and its alloys."], "members": [{"member": "n = 1 (Hf30Gd2O63)", "note": "In every method the tetragonal cell has distorted with the cell's own period, and only 23 to 27% of the Hf and Zr that could have eight bonds keep them. That can halve its permittivity.", "r²SCAN+rVV10": 24.0, "r²SCAN": 25.5, "PBEsol": 25.2, "LDA": 23.3}, {"member": "n = 2 (Hf28Gd4O62)", "note": "In every method the tetragonal cell has distorted with the cell's own period, and only 38 to 43% of the Hf and Zr that could have eight bonds keep them. That can halve its permittivity.", "r²SCAN+rVV10": 25.3, "r²SCAN": 25.8, "PBEsol": 27.1, "LDA": 25.6}], "agreement": {"margin": 0.3, "all methods": {"on_each_member's_sign": {"agree": 2, "disagree": 0}, "on_each_pair's_order": {"agree": 0, "disagree": 0, "too_close_to_tell": 1}}, "r²SCAN against r²SCAN+rVV10": {"on_each_member's_sign": {"agree": 2, "disagree": 0}, "on_each_pair's_order": {"agree": 0, "disagree": 0, "too_close_to_tell": 1}, "mean_difference": 1.0, "mean_absolute_difference_as_percent_of_the_mean_size": 4.1, "mean_absolute_difference_in_changes_between_members_as_percent_of_their_mean_size": 76.9}, "PBEsol against r²SCAN+rVV10": {"on_each_member's_sign": {"agree": 2, "disagree": 0}, "on_each_pair's_order": {"agree": 1, "disagree": 0}, "mean_difference": 1.5, "mean_absolute_difference_as_percent_of_the_mean_size": 6.1, "mean_absolute_difference_in_changes_between_members_as_percent_of_their_mean_size": 46.2}, "LDA against r²SCAN+rVV10": {"on_each_member's_sign": {"agree": 2, "disagree": 0}, "on_each_pair's_order": {"agree": 1, "disagree": 0}, "mean_difference": -0.2, "mean_absolute_difference_as_percent_of_the_mean_size": 2.0, "mean_absolute_difference_in_changes_between_members_as_percent_of_their_mean_size": 76.9}}}]}